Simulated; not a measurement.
{"formula": "BeSiP2", "space_group": "I-42d", "property": "point defect", "of": {"defect": "interstitial H"}, "method": {"name": "DD-RSH-CAM supercell at one k-point, with the atoms held where r²SCAN left them after a search in PBEsol, and corrected for its size", "program": "VASP 6.6.1, with our DFT code for the band gap and the permittivities, and pydefect 0.10.1 for the correction", "known_error": "Hydrogen's levels were 0.13 eV from measured ones on average in eight semiconductors."}, "notes": ["Charges from +1 to −1 were calculated, in a supercell of 48 atoms whose images lie 9.6 Å apart. There, at one mean-value k-point, away from Γ, VASP relaxed nine defect structures with PBEsol, and then, with r²SCAN, the best at each charge that the defect held. A relaxation stops, often at its first step in the second functional, once it is predicted to gain under 4 meV more in the first or 8 meV in the second, and that gain is counted. One that runs out of steps may have up to 50 meV left. The size correction (after Kumagai and Oba) uses a static permittivity of 9.7 to 10.1 by axis.", "Only its likeliest places were calculated, so a lower one may have been missed. Only the nearest neighbours are listed, so longer bonds may be left out.", "The remaining notes are on the crystal's structure and ground state.", "The gap in r²SCAN is typically 20 to 30% too narrow, by our tests."], "structure": {"cell": {"a": 5.117, "c": 10.201}, "sites": [["Be", "4a", 0, 0, 0], ["Si", "4b", 0, 0, 0.5], ["P", "8d", 0.2367, 0.25, 0.125]], "relaxed_in": "r²SCAN", "starting_structure": "a calculated one from the Alexandria database"}, "values": {"host_band_gap_eV": 1.93, "stable_charges": [1, -1], "transition_levels": [{"charges": "+1/-1", "above_valence_band_eV": 1.39, "below_conduction_band_eV": 0.55}]}, "ground_state": {"method": "r²SCAN", "program": "our DFT code", "energy_above_hull_meV_per_atom": 0, "magnetic_order": "none"}, "notes_on_the_results": {"notes": ["VASP then ran DD-RSH-CAM on three of the defect's structures and on the perfect cell, with the atoms held. Those are the states that were stable in r²SCAN or might become so, and the hybrid hasn't tested any other charge. The valence-band top is the perfect cell's highest level, moved by r²SCAN's step from its k-point to the true top, and the gap of 1.9 eV is DD-RSH-CAM's by our DFT code. DD-RSH-CAM's share of exact exchange falls from 100% at short range to 12% at long range, which is the inverse of the crystal's electronic permittivity, and is half way between at 0.4 Å.", "As the Fermi level rises through the gap, the defect's charge goes from +1 to −1. (+1/−1) lies 1.39 eV above the valence-band top and 0.55 eV below the conduction-band bottom. It takes more than one electron at once (negative U), and there the charge 0 lies 0.48 eV higher.", "Counting from the valence-band top, the study from r²SCAN's energies, in HSE06's gap of 1.9 eV, has (+1/−1) at 1.34 eV. That puts (+1/−1) 0.53 eV below HSE06's conduction-band bottom.", "At a charge of +1, it has 1 P at 1.42 Å and 1 Be at 1.62 Å. At a charge of −1, it has 2 Si at 1.72 to 1.84 Å."]}, "run_times": {"this_property": ["Our DFT code, r²SCAN DFPT permittivity and Born charges with their ground state (8 atoms, 200 k-points, 600-point k-mesh for the density and further k-points of its own for the field's response): 24 s on 16 vCPUs (AMD EPYC).", "Our DFT code, RPA@r²SCAN dielectric matrix at one q-point with its ground state (8 atoms, 9 k-points, 1,199 empty bands, 150 eV screening cutoff): 22 s on 16 vCPUs (Intel Xeon).", "Our DFT code, DD-RSH-CAM single point (8 atoms, 147 k-points): 3.6 min on 16 vCPUs (Intel Xeon).", "Our DFT code, DD-RSH-CAM's screened stand-in single point with band energies (8 atoms, 147 k-points, bands at 2 k-points): 8.7 min on 16 vCPUs (Intel Xeon).", "Our DFT code, r²SCAN single point (8 atoms, 75 k-points): 4 s on 4 vCPUs (Intel Xeon 6975P-C).", "Our DFT code, HSE06 single point with band energies (8 atoms, 147 k-points, bands at 2 k-points): 4.2 min on 16 vCPUs (Intel Xeon).", "Our DFT code, r²SCAN single point with band energies (8 atoms, 147 k-points, bands at 4 k-points): 6 s on 4 vCPUs (Intel Xeon).", "Our DFT code, r²SCAN DFPT Γ-point phonons, permittivity and Born charges with their ground state (8 atoms, 200 k-points, 600-point k-mesh for the density and further k-points of its own for the field's response): 17 s on 16 vCPUs (AMD EPYC).", "pydefect, finite-size charge corrections, 11 runs: 2 to 3 s each on 4 vCPUs (AMD EPYC), summing to 30 s.", "Its runs, timed or not, include those on the perfect crystal, and the semilocal search for the defect's structures."]}}